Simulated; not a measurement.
{"formula": "Zn2P2Se6", "space_group": "C2/m", "property": "Bader charges", "method": {"name": "r²SCAN+rVV10, with Bader's analysis of the density", "program": "our DFT code", "known_error": "In our tests on over 100 crystals, our DFT code's and VASP's mean charges of an element differed by 0.01 e in the median, and by about 0.3 e at most, in perchlorates, where our DFT code's match a calculation with all the electrons."}, "notes": ["A Bader charge is not an oxidation state: in a salt it's usually smaller, and in an alloy it also counts how the atoms share the space.", "Our own script averages the atoms' charges, and gives any maximum of the density on a bond between two like atoms of a non-metal or metalloid to those atoms.", "The remaining notes are on the crystal's structure and ground state.", "The gap in r²SCAN+rVV10 is typically 20 to 30% too narrow, by our tests."], "values": {"mean_charges_e": {"Zn": 0.88, "P": 0.41, "Se": -0.43}, "mean_basin_volumes_Å3": {"Zn": 12.4, "P": 14.6, "Se": 29.3}}, "structure": {"cell": {"a": 6.274, "b": 10.868, "c": 7.045, "beta": 106.91}, "sites": [["Zn", "4g", 0, 0.1673, 0], ["P", "4i", 0.4461, 0, 0.8353], ["Se", "4i", 0.2428, 0, 0.2477], ["Se", "8j", 0.25, 0.3311, 0.2487]], "relaxed_in": "r²SCAN+rVV10", "starting_structure": "a calculated one, made by putting other elements into a structure from the Materials Project or the Crystallography Open Database and relaxing it with the learned potential PET-OMat"}, "ground_state": {"method": "r²SCAN+rVV10", "program": "our DFT code", "energy_above_hull_meV_per_atom": 0, "magnetic_order": "none"}, "run_times": {"this_property": ["Our DFT code, r²SCAN+rVV10 single point with Bader charges (10 atoms, 180 k-points): 13 s on 16 vCPUs (AMD EPYC)."]}}